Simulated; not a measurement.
{"formula": "CuP2Se6", "space_group": "C2/c", "property": "electric field gradients and quadrupole couplings", "method": {"name": "r²SCAN+rVV10", "program": "dft", "known_error": "In our tests on 74 crystals, 83 quadrupole couplings of various elements lay typically 10% from the measured ones, and within 25% four times in five, though small ones can be far off."}, "notes": ["The gradients are for atoms at rest. Vzz is the tensor's principal value of largest size. A coupling is the size of eQVzz/h, for the isotope's tabulated quadrupole moment Q (Stone, IAEA, INDC(NDS)-0833, 2021). A site's number counts its element's sites in the structure's order."], "caution": "Some of these results are doubtful; see the notes after them.", "values": {"sites": {"Cu": {"Vzz_1e21_V_per_m2": 2.74, "asymmetry": 0.85, "Vzz_axis": "at 72° to its shortest bond (to Se)", "isotope": "63Cu", "quadrupole_coupling_size_MHz": 14.6, "highest_NQR_line_MHz": 8.1}, "P": {"Vzz_1e21_V_per_m2": -2.52, "asymmetry": 0.71}, "Se1": {"Vzz_1e21_V_per_m2": 40.6, "asymmetry": 0.43}, "Se2": {"Vzz_1e21_V_per_m2": 43.8, "asymmetry": 0.2}, "Se3": {"Vzz_1e21_V_per_m2": -48.9, "asymmetry": 0.47}}}, "structure": {"cell": {"a": 12.607, "b": 13.02, "c": 5.882, "beta": 116.31}, "sites": [["Cu", "4e", 0, 0.2102, 0.25], ["P", "8f", 0.2161, 0.416, 0.2938], ["Se", "8f", 0.0941, 0.0885, 0.5944], ["Se", "8f", 0.1294, 0.2775, 0.0926], ["Se", "8f", 0.146, 0.4307, 0.5882]], "relaxed_in": "r²SCAN+rVV10", "starting_structure": "a calculated one from the Alexandria database"}, "ground_state": {"method": "r²SCAN+rVV10", "program": "dft", "energy_above_hull_meV_per_atom": 62, "magnetic_order": "none"}, "notes_on_the_results": {"notes": ["By Löwdin's projections, Cu's d orbitals hold 9.69 electrons, and dxy + dx²−y² − (dxz + dyz)/2 − dz² is +0.05, with z along the axis of Vzz. These counts move charge from anions to cations, so they compare only between sites with like neighbours, and to about 0.03 electron. A positive imbalance makes Vzz more positive, but uneven p orbitals, which aren't counted, often outweigh it.", "At P, Se1, Se2 and Se3, a coarser mesh of k-points may change the gradient by up to a quarter, or by 0.04 × 10²¹ V/m² where it is small.", "Where the asymmetry is near 1, Vzz's sign and axis say little."]}, "run_times": {"this_property": ["r²SCAN+rVV10 single point with electric field gradients, 2 runs (18 atoms): 41 s (224 k-points) and 1.7 min (432 k-points) on 16 vCPUs (Intel Xeon).", "r²SCAN+rVV10 single point (18 atoms, 224 k-points): 1.7 min on 16 vCPUs (Intel Xeon).", "Together these used 65 vCPU-minutes."]}}